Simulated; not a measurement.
{"material": "amorphous Ti₅₈La₂₂Ge₂₀ oxide", "family": "optical oxide films and glasses", "design": {"base": "Ti", "second": "La", "second_percent": 22, "third": "Ge", "third_percent": 20, "fourth": null, "fourth_percent": 0}, "nominal_atomic_percent": {"Ge": 6.92, "La": 7.61, "O": 65.4, "Ti": 20.07}, "method": "One cell of this glass, which learned potentials quenched from the melt and DFT then relaxed. One cell's values scatter about the glass's. Springs kept the hot anions from pairing. So fast a quench leaves more disorder than a real glass has, and the composition may really crystallise or unmix. VASP then calculated the cells in r²SCAN+rVV10 at one k-point, without spin. A cell counts as relaxed if no force is over 0.15 eV/Å. A learned potential proposes how the ions follow a strain or a field, and directions in which it slides are pinned. That can leave one cell's modulus a fifth too high. The moduli are Voigt's averages, an upper bound. Neighbours are counted within 1.32 times the cation's usual distance to its three nearest anions, and their means are over the cations. The mean bond length averages each kind of bond's median. The formation energy is from the elements' crystals and molecules, whose runs had their own cutoff and k-meshes, with no correction. The electrons' responses are plain r²SCAN's. The spectrum is of independent electrons on a finer mesh, with the empty bands raised by HSE06's shift. Tauc's line is fitted where α is 30,000 to 200,000 per cm, and no gap is given where it ends well below the cells' lowest transitions. The index is at 633 nm, from ε∞ in a finite field, with that spectrum's dispersion.", "check_against_measurements": {"summary": "Against measurements on dense films and bulk glasses of oxides and oxynitrides, this method's mean error, and its root-mean-square error in a change, were: density 1% low and 5% (45 cases); Young's modulus 18% low and 21% (29 cases); index 1% high and 3% (34 cases); dielectric constant κ 3% low and 37% (76 cases); Tauc gap 13% low and 23% (31 cases, and 1 with no value). Over amorphous materials of all sorts, they were 1% high and 2% for 50 bond lengths, and 1% high and 13% for 53 coordination numbers. No formation energy or thermal conductivity was compared.", "properties": {"density": {"bar": "met", "least_change_taken_as_resolved": "12%"}, "Young's modulus": {"bar": "missed, with an error in a change of 21% (23% among films), against a bar of 11% and 64% for predicting no change", "least_change_taken_as_resolved": "26%"}, "refractive index": {"bar": "missed, with an error in a change of 4.1% among films, against a bar of 3.5% and 19% for predicting no change", "least_change_taken_as_resolved": "7%"}, "dielectric constant κ": {"bar": "missed, with an error in a change of 37% (45% among films), against a bar of 15% and 90% for predicting no change", "least_change_taken_as_resolved": "57%"}, "Tauc gap": {"bar": "missed, with an error in a change of 23%, against a bar of 9% and 39% for predicting no change", "least_change_taken_as_resolved": "26%"}, "mean bond length": {"bar": "missed, with an error in a change of 2.7% among films, against a bar of 2% and 22% for predicting no change", "least_change_taken_as_resolved": "4%"}, "mean coordination number": {"bar": "missed, with an error in a change of 13% (15% among films), against a bar of 10% and 69% for predicting no change", "least_change_taken_as_resolved": "17%"}}}, "atoms_in_the_cell": {"Ge": 7, "La": 8, "O": 68, "Ti": 21}, "density_g_per_cm3": 4.713, "youngs_modulus_gpa": 101.541, "mean_coordination": 5.917, "mean_bond_length_angstrom": 2.117, "formation_energy_ev_per_atom": -3.148, "static_dielectric_constant": 21.631, "refractive_index": 2.164, "tauc_gap_ev": 4.274, "bulk_modulus_gpa": 91.363, "shear_modulus_gpa": 38.615, "electronic_dielectric_constant": 4.472, "hse06_gap_between_levels_at_gamma_ev": 4.335, "failures": [], "structure_from_the_learned_potential": {"cubic_cell_side_angstrom": 10.959, "positions_angstrom": {"Ge": [[7.274, 3.284, 10.43], [7.313, 9.767, 3.971], [9.239, 3.169, 4.145], [3.117, 5.485, 9.858], [8.939, 5.761, 3.807], [3.789, 0.971, 0.446], [2.704, 6.278, 4.664]], "La": [[5.731, 0.429, 8.021], [10.565, 4.505, 0.391], [10.87, 8.85, 4.926], [4.17, 3.767, 6.412], [0.26, 4.553, 7.073], [6.292, 6.877, 5.801], [8.697, 0.572, 1.32], [5.976, 6.643, 1.967]], "O": [[9.413, 4.447, 2.724], [9.876, 9.399, 0.557], [3.048, 2.33, 10.648], [9.299, 4.737, 5.238], [4.39, 5.835, 4.805], [6.467, 7.639, 10.455], [7.448, 10.722, 5.552], [1.862, 2.566, 6.732], [1.689, 5.871, 3.291], [7.313, 2.962, 3.575], [7.572, 10.196, 10.597], [6.671, 2.389, 0.851], [4.774, 5.582, 10.379], [6.5, 4.508, 6.627], [10.622, 1.357, 7.255], [10.217, 9.788, 7.495], [6.522, 2.886, 8.915], [8.273, 7.086, 1.508], [4.028, 1.986, 8.065], [4.153, 0.244, 5.593], [9.981, 7.127, 3.637], [10.186, 0.148, 5.117], [0.055, 2.796, 4.665], [0.765, 9.215, 9.66], [8.574, 8.116, 5.787], [2.209, 8.31, 0.765], [3.637, 7.298, 2.442], [5.192, 4.436, 2.119], [4.836, 9.192, 9.11], [9.115, 3.656, 8.024], [4.963, 6.508, 7.994], [8.459, 2.232, 5.575], [1.932, 0.564, 8.881], [6.699, 0.347, 3.24], [5.224, 9.157, 1.326], [9.952, 0.401, 9.817], [5.119, 0.317, 10.476], [4.96, 2.343, 4.225], [9.601, 1.896, 2.905], [6.097, 2.006, 6.421], [9.625, 7.851, 9.404], [2.277, 7.995, 4.976], [2.808, 4.301, 8.618], [2.374, 8.958, 7.508], [0.465, 2.909, 9.253], [0.292, 0.567, 1.46], [2.203, 5.323, 0.407], [6.201, 8.475, 3.94], [2.721, 10.621, 0.929], [2.138, 5.287, 5.993], [7.917, 9.42, 8.188], [2.039, 1.4, 3.967], [8.79, 9.54, 3.028], [0.039, 6.755, 1.155], [8.177, 1.195, 7.912], [8.958, 2.709, 10.599], [0.585, 9.079, 2.508], [3.43, 9.952, 3.608], [0.234, 5.624, 9.347], [10.798, 7.142, 7.217], [4.596, 8.656, 6.456], [1.57, 10.605, 6.026], [2.525, 7.012, 9.127], [7.384, 5.029, 10.493], [4.326, 1.478, 2.05], [7.591, 6.634, 7.977], [7.235, 5.959, 3.83], [0.931, 3.228, 1.77]], "Ti": [[3.762, 0.862, 3.886], [1.103, 10.204, 8.116], [9.11, 0.179, 6.608], [0.442, 7.321, 8.948], [9.668, 7.987, 1.891], [6.794, 1.577, 4.772], [0.811, 9.825, 0.887], [1.851, 6.649, 1.633], [6.347, 6.208, 9.411], [2.479, 2.355, 8.891], [0.836, 1.431, 5.759], [9.21, 9.697, 9.598], [9.86, 2.061, 8.921], [3.188, 9.545, 5.661], [3.91, 8.01, 8.138], [0.558, 1.908, 2.757], [5.735, 2.884, 2.438], [5.916, 9.453, 10.64], [8.844, 7.884, 7.546], [3.505, 9.037, 1.971], [7.523, 3.175, 7.22]]}}, "structure_relaxed_by_dft": {"cubic_cell_side_angstrom": 10.936, "positions_angstrom": {"Ge": [[7.263, 3.267, 10.423], [7.328, 9.733, 3.995], [9.241, 3.173, 4.135], [3.092, 5.493, 9.879], [8.896, 5.752, 3.79], [3.779, 0.979, 0.428], [2.708, 6.282, 4.603]], "La": [[5.743, 0.418, 7.994], [10.598, 4.449, 0.362], [10.844, 8.836, 4.921], [4.162, 3.802, 6.429], [0.262, 4.566, 7.015], [6.274, 6.861, 5.799], [8.681, 0.554, 1.362], [5.868, 6.638, 2.014]], "O": [[9.403, 4.444, 2.709], [9.859, 9.359, 0.578], [3.06, 2.36, 10.627], [9.271, 4.737, 5.232], [4.405, 5.852, 4.716], [6.444, 7.622, 10.452], [7.454, 10.701, 5.562], [1.862, 2.598, 6.753], [1.626, 5.861, 3.278], [7.312, 2.968, 3.586], [7.533, 10.146, 10.669], [6.681, 2.356, 0.867], [4.75, 5.601, 10.406], [6.494, 4.515, 6.635], [10.667, 1.298, 7.275], [10.163, 9.747, 7.378], [6.527, 2.868, 8.896], [8.167, 7.138, 1.573], [4.032, 1.991, 8.037], [4.206, 0.213, 5.586], [9.958, 7.111, 3.637], [10.236, 0.207, 5.055], [0.073, 2.828, 4.689], [0.765, 9.212, 9.628], [8.508, 8.123, 5.762], [2.255, 8.265, 0.638], [3.528, 7.316, 2.49], [5.16, 4.403, 2.088], [4.815, 9.177, 9.074], [9.137, 3.615, 7.989], [4.944, 6.463, 7.984], [8.478, 2.207, 5.565], [1.953, 0.558, 8.88], [6.737, 0.347, 3.231], [5.149, 9.118, 1.33], [9.916, 0.355, 9.785], [5.115, 0.315, 10.443], [4.98, 2.326, 4.22], [9.62, 1.904, 2.896], [6.111, 2.022, 6.415], [9.618, 7.855, 9.358], [2.255, 7.99, 4.97], [2.799, 4.302, 8.629], [2.359, 8.967, 7.501], [0.474, 2.89, 9.266], [0.303, 0.464, 1.519], [2.134, 5.376, 0.429], [6.18, 8.472, 3.923], [2.697, 10.597, 0.871], [2.184, 5.301, 5.977], [7.849, 9.38, 8.247], [2.056, 1.427, 4.001], [8.838, 9.536, 3.077], [10.867, 6.711, 1.1], [8.19, 1.184, 7.888], [8.955, 2.69, 10.576], [0.727, 8.885, 2.426], [3.379, 9.96, 3.602], [0.228, 5.627, 9.274], [10.77, 7.146, 7.148], [4.576, 8.601, 6.435], [1.589, 10.609, 6.023], [2.513, 6.998, 9.082], [7.358, 5.015, 10.473], [4.316, 1.447, 2.052], [7.57, 6.647, 7.975], [7.187, 5.927, 3.827], [0.971, 3.147, 1.744]], "Ti": [[3.776, 0.857, 3.893], [1.068, 10.237, 8.079], [9.142, 0.246, 6.545], [0.454, 7.32, 8.878], [9.613, 7.965, 1.903], [6.785, 1.581, 4.76], [0.839, 9.746, 0.789], [1.721, 6.724, 1.649], [6.319, 6.196, 9.401], [2.485, 2.364, 8.865], [0.88, 1.457, 5.732], [9.111, 9.65, 9.64], [9.859, 2.038, 8.917], [3.17, 9.521, 5.659], [3.894, 7.987, 8.109], [0.581, 1.85, 2.751], [5.722, 2.864, 2.43], [5.865, 9.413, 10.634], [8.817, 7.894, 7.523], [3.423, 9.033, 1.962], [7.516, 3.177, 7.213]]}}, "run_times": ["melt and quench on the learned potential PET-MAD-S 1.6 (with VASP's single points, to correct its pressure), 6 runs (96 to 104 atoms): 8,618 to 12,144 s each on 4 vCPUs (AMD EPYC).", "r²SCAN+rVV10 relaxation in VASP, 6 runs (96 to 104 atoms): 813 to 2,194 s each on 16 vCPUs (AMD EPYC, Intel Xeon).", "r²SCAN response to a field in VASP, 4 runs (101 to 104 atoms): 1,683 to 4,493 s each on 16 vCPUs (AMD EPYC, Intel Xeon).", "r²SCAN+rVV10 force constants in VASP, 4 runs (101 to 104 atoms): 1,426 to 2,456 s each on 16 vCPUs (AMD EPYC).", "r²SCAN+rVV10 elastic constants in VASP, 6 runs (96 to 104 atoms): 2,284 to 3,742 s each on 16 vCPUs (AMD EPYC).", "HSE06 levels in VASP, 4 runs (101 to 104 atoms): 252 to 479 s each on 16 vCPUs (AMD EPYC, Intel Xeon).", "r²SCAN optical spectrum in VASP, 4 runs (101 to 104 atoms): 757 to 1,482 s each on 16 vCPUs (AMD EPYC)."]}